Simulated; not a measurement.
{"formula": "Y2AuZn4Al3", "space_group": "P-4m2", "property": "Bader charges", "method": {"name": "r²SCAN, with Bader's analysis of the density", "program": "our DFT code", "known_error": "In our tests on over 100 crystals, our DFT code's and VASP's mean charges of an element differed by 0.01 e in the median, and by about 0.3 e at most, in perchlorates, where our DFT code's match a calculation with all the electrons."}, "notes": ["Sites are numbered by element in the order of the structure's list, and are given only where an element's atoms differ by 0.05 e or more.", "A Bader charge is not an oxidation state: in a salt it's usually smaller, and in an alloy it also counts how the atoms share the space.", "Our own script averages the atoms' charges, and gives any maximum of the density on a bond between two like atoms of a non-metal or metalloid to those atoms.", "Electrons between the atoms, as in an electride, count as an atom's unless the density has a maximum there.", "The values leave out spin–orbit coupling."], "structure": {"cell": {"a": 4.144, "c": 10.747}, "sites": [["Y", "2g", 0, 0.5, 0.2535], ["Au", "1a", 0, 0, 0], ["Zn", "1c", 0.5, 0.5, 0.5], ["Zn", "1d", 0, 0, 0.5], ["Zn", "2g", 0, 0.5, 0.8576], ["Al", "1b", 0.5, 0.5, 0], ["Al", "2g", 0, 0.5, 0.6338]], "relaxed_in": "r²SCAN", "starting_structure": "a calculated one from the Alexandria database"}, "values": {"mean_charges_e": {"Y": 1.66, "Au": -1.39, "Zn": -1.09, "Al": 0.8}, "charges_of_unlike_sites_e": {"Zn1": -1.12, "Zn2": -1.11, "Zn3": -1.06, "Al1": 1.02, "Al2": 0.7}, "mean_basin_volumes_Å3": {"Y": 16.8, "Au": 26.1, "Zn": 21.2, "Al": 13.4}}, "ground_state": {"method": "r²SCAN", "program": "our DFT code", "energy_above_hull_meV_per_atom": 78, "magnetic_order": "none"}, "run_times": {"this_property": ["Our DFT code, r²SCAN single point with Bader charges (10 atoms, 486 k-points): 57 s on 4 vCPUs (Intel Xeon)."]}}